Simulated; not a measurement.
{"formula": "C6H14Bi2I8N2O4S2", "space_group": "P2_1", "property": "electric field gradients and quadrupole couplings", "method": {"name": "r²SCAN+rVV10", "program": "dft", "known_error": "In our tests on 74 crystals, 83 quadrupole couplings of various elements lay typically 10% from the measured ones, and within 25% four times in five, though small ones can be far off."}, "notes": ["The gradients are for atoms at rest. Vzz is the tensor's principal value of largest size. A coupling is the size of eQVzz/h, for the isotope's tabulated quadrupole moment Q (Stone, IAEA, INDC(NDS)-0833, 2021, and for Bi arXiv:2503.19488). A site's number counts its element's sites in the structure's order. The gradients are calculated with harder PAW data than usual, which can change the gradients at elements other than Bi by about a tenth.", "Spin–orbit coupling is left out, which can move the gradients at and beside Bi and I. In our tests it moved some heavy elements' by next to nothing, and Bi's in Bi₂Se₃ by over half.", "Our tests had no ²H, and no ¹⁴N in a molecule. Where water or a CH₃, NH₃ or NH₄ group turns, a measured coupling is an average, and can be far smaller.", "The remaining notes are on the crystal's structure and ground state.", "Without spin–orbit coupling, the gap in r²SCAN+rVV10 of a compound of Pb, Bi or Po can be far wider than the real one, as it is in PbTe and Bi₂Te₃.", "With spin–orbit coupling a gap in r²SCAN+rVV10 is usually too narrow, so it needn't be nearer the real one than the gap without."], "caution": "Some of these results are doubtful; see the notes after them.", "structure": {"cell": {"a": 12.246, "b": 7.697, "c": 15.203, "beta": 92.94}, "sites": [["N", "2a", 0.1036, 0.0015, 0.4083], ["N", "2a", 0.2081, 0.5902, 0.0105], ["H", "2a", 0.0578, 0.9282, 0.3632], ["H", "2a", 0.0703, 0.1239, 0.4093], ["H", "2a", 0.0966, 0.9486, 0.4701], ["H", "2a", 0.139, 0.5464, 0.0398], ["H", "2a", 0.1628, 0.2858, 0.2286], ["H", "2a", 0.2276, 0.5004, 0.9638], ["H", "2a", 0.1884, 0.7063, 0.9791], ["H", "2a", 0.2685, 0.0554, 0.4427], ["H", "2a", 0.2691, 0.7458, 0.4207], ["H", "2a", 0.3133, 0.8866, 0.0731], ["H", "2a", 0.3441, 0.8412, 0.3376], ["H", "2a", 0.3686, 0.7925, 0.1714], ["H", "2a", 0.3764, 0.5896, 0.0463], ["H", "2a", 0.3577, 0.3313, 0.2344], ["Bi", "2a", 0.2498, 0.0935, 0.8149], ["Bi", "2a", 0.2901, 0.591, 0.6573], ["C", "2a", 0.2205, 0.0075, 0.3848], ["C", "2a", 0.2361, 0.1364, 0.3112], ["C", "2a", 0.2623, 0.8275, 0.3619], ["C", "2a", 0.2853, 0.4615, 0.1437], ["C", "2a", 0.2994, 0.6076, 0.0784], ["C", "2a", 0.3005, 0.7856, 0.1223], ["O", "2a", 0.1468, 0.2155, 0.2828], ["O", "2a", 0.1985, 0.3812, 0.1437], ["O", "2a", 0.3278, 0.1597, 0.2853], ["O", "2a", 0.3703, 0.4371, 0.1965], ["S", "2a", 0.1742, 0.7032, 0.2854], ["S", "2a", 0.1723, 0.8437, 0.1705], ["I", "2a", 0.0803, 0.9776, 0.9392], ["I", "2a", 0.111, 0.4259, 0.7889], ["I", "2a", 0.125, 0.9065, 0.6453], ["I", "2a", 0.1586, 0.4414, 0.5001], ["I", "2a", 0.3815, 0.749, 0.8388], ["I", "2a", 0.391, 0.2274, 0.9635], ["I", "2a", 0.4183, 0.2516, 0.6853], ["I", "2a", 0.4556, 0.7623, 0.559]], "relaxed_in": "r²SCAN+rVV10", "starting_structure": "a measured one from the Crystallography Open Database"}, "values": {"sites": {"N1": {"Vzz_1e21_V_per_m2": 1.57, "asymmetry": 0.12, "isotope": "14N", "quadrupole_coupling_size_MHz": 0.775, "highest_NQR_line_MHz": 0.604}, "N2": {"Vzz_1e21_V_per_m2": 1.97, "asymmetry": 0.28, "isotope": "14N", "quadrupole_coupling_size_MHz": 0.973, "highest_NQR_line_MHz": 0.799}, "H1": {"Vzz_1e21_V_per_m2": 2.82, "asymmetry": 0.02, "isotope": "2H", "quadrupole_coupling_size_MHz": 0.195, "highest_NQR_line_MHz": 0.147}, "H2": {"Vzz_1e21_V_per_m2": 2.97, "asymmetry": 0.03, "isotope": "2H", "quadrupole_coupling_size_MHz": 0.205, "highest_NQR_line_MHz": 0.156}, "H3": {"Vzz_1e21_V_per_m2": 2.8, "asymmetry": 0.02, "isotope": "2H", "quadrupole_coupling_size_MHz": 0.193, "highest_NQR_line_MHz": 0.146}, "H4": {"Vzz_1e21_V_per_m2": 2.79, "asymmetry": 0.04, "isotope": "2H", "quadrupole_coupling_size_MHz": 0.193, "highest_NQR_line_MHz": 0.147}, "H5": {"Vzz_1e21_V_per_m2": 2.21, "asymmetry": 0.15, "isotope": "2H", "quadrupole_coupling_size_MHz": 0.153, "highest_NQR_line_MHz": 0.12}, "H6": {"Vzz_1e21_V_per_m2": 2.93, "asymmetry": 0.03, "isotope": "2H", "quadrupole_coupling_size_MHz": 0.202, "highest_NQR_line_MHz": 0.153}, "H7": {"Vzz_1e21_V_per_m2": 2.66, "asymmetry": 0.05, "isotope": "2H", "quadrupole_coupling_size_MHz": 0.184, "highest_NQR_line_MHz": 0.14}, "H8": {"Vzz_1e21_V_per_m2": 2.43, "asymmetry": 0.08, "isotope": "2H", "quadrupole_coupling_size_MHz": 0.168, "highest_NQR_line_MHz": 0.129}, "H9": {"Vzz_1e21_V_per_m2": 2.54, "asymmetry": 0.05, "isotope": "2H", "quadrupole_coupling_size_MHz": 0.175, "highest_NQR_line_MHz": 0.134}, "H10": {"Vzz_1e21_V_per_m2": 2.52, "asymmetry": 0.04, "isotope": "2H", "quadrupole_coupling_size_MHz": 0.174, "highest_NQR_line_MHz": 0.132}, "H11": {"Vzz_1e21_V_per_m2": 2.59, "asymmetry": 0.04, "isotope": "2H", "quadrupole_coupling_size_MHz": 0.179, "highest_NQR_line_MHz": 0.136}, "H12": {"Vzz_1e21_V_per_m2": 2.59, "asymmetry": 0.04, "isotope": "2H", "quadrupole_coupling_size_MHz": 0.179, "highest_NQR_line_MHz": 0.136}, "H13": {"Vzz_1e21_V_per_m2": 2.45, "asymmetry": 0.07, "isotope": "2H", "quadrupole_coupling_size_MHz": 0.169, "highest_NQR_line_MHz": 0.13}, "H14": {"Vzz_1e21_V_per_m2": 2.24, "asymmetry": 0.14, "isotope": "2H", "quadrupole_coupling_size_MHz": 0.154, "highest_NQR_line_MHz": 0.121}, "Bi1": {"Vzz_1e21_V_per_m2": 7.13, "asymmetry": 0.59, "Vzz_axis": "towards a neighbouring I", "isotope": "209Bi", "quadrupole_coupling_size_MHz": 72.7, "highest_NQR_line_MHz": 11.8}, "Bi2": {"Vzz_1e21_V_per_m2": -20.2, "asymmetry": 0.25, "Vzz_axis": "towards a neighbouring I", "isotope": "209Bi", "quadrupole_coupling_size_MHz": 206, "highest_NQR_line_MHz": 34.1}, "C1": {"Vzz_1e21_V_per_m2": 4.0, "asymmetry": 0.25}, "C2": {"Vzz_1e21_V_per_m2": 4.61, "asymmetry": 0.56}, "C3": {"Vzz_1e21_V_per_m2": 2.61, "asymmetry": 0.77}, "C4": {"Vzz_1e21_V_per_m2": 4.75, "asymmetry": 0.46}, "C5": {"Vzz_1e21_V_per_m2": 3.77, "asymmetry": 0.34}, "C6": {"Vzz_1e21_V_per_m2": 2.33, "asymmetry": 0.82}, "O1": {"Vzz_1e21_V_per_m2": 12.0, "asymmetry": 0.22, "isotope": "17O", "quadrupole_coupling_size_MHz": 7.43, "highest_NQR_line_MHz": 2.21}, "O2": {"Vzz_1e21_V_per_m2": -12.8, "asymmetry": 0.33, "isotope": "17O", "quadrupole_coupling_size_MHz": 7.89, "highest_NQR_line_MHz": 2.32}, "O3": {"Vzz_1e21_V_per_m2": -12.9, "asymmetry": 0.3, "isotope": "17O", "quadrupole_coupling_size_MHz": 8.01, "highest_NQR_line_MHz": 2.36}, "O4": {"Vzz_1e21_V_per_m2": 12.1, "asymmetry": 0.18, "isotope": "17O", "quadrupole_coupling_size_MHz": 7.49, "highest_NQR_line_MHz": 2.23}, "S1": {"Vzz_1e21_V_per_m2": -27.0, "asymmetry": 0.68, "isotope": "33S", "quadrupole_coupling_size_MHz": 45.4, "highest_NQR_line_MHz": 24.4}, "S2": {"Vzz_1e21_V_per_m2": -27.9, "asymmetry": 0.65, "isotope": "33S", "quadrupole_coupling_size_MHz": 46.8, "highest_NQR_line_MHz": 25.0}, "I1": {"Vzz_1e21_V_per_m2": 42.5, "asymmetry": 0.32, "isotope": "127I", "quadrupole_coupling_size_MHz": 706, "highest_NQR_line_MHz": 208}, "I2": {"Vzz_1e21_V_per_m2": 27.9, "asymmetry": 0.74, "isotope": "127I", "quadrupole_coupling_size_MHz": 463, "highest_NQR_line_MHz": 128}, "I3": {"Vzz_1e21_V_per_m2": -28.6, "asymmetry": 0.2, "isotope": "127I", "quadrupole_coupling_size_MHz": 476, "highest_NQR_line_MHz": 142}, "I4": {"Vzz_1e21_V_per_m2": 40.2, "asymmetry": 0.0, "isotope": "127I", "quadrupole_coupling_size_MHz": 669, "highest_NQR_line_MHz": 201}, "I5": {"Vzz_1e21_V_per_m2": -35.3, "asymmetry": 0.29, "isotope": "127I", "quadrupole_coupling_size_MHz": 587, "highest_NQR_line_MHz": 173}, "I6": {"Vzz_1e21_V_per_m2": 49.8, "asymmetry": 0.2, "isotope": "127I", "quadrupole_coupling_size_MHz": 828, "highest_NQR_line_MHz": 247}, "I7": {"Vzz_1e21_V_per_m2": -37.6, "asymmetry": 0.39, "isotope": "127I", "quadrupole_coupling_size_MHz": 625, "highest_NQR_line_MHz": 182}, "I8": {"Vzz_1e21_V_per_m2": 57.4, "asymmetry": 0.04, "isotope": "127I", "quadrupole_coupling_size_MHz": 955, "highest_NQR_line_MHz": 286}}}, "ground_state": {"method": "r²SCAN+rVV10", "program": "dft", "energy_above_hull_meV_per_atom": 96, "magnetic_order": "none"}, "notes_on_the_results": {"notes": ["By Löwdin's projections, Bi1's p orbital along the axis of Vzz holds 0.76 electrons, and the two across it 0.77 each on average; Bi2's p orbital along the axis of Vzz holds 0.80 electrons, and the two across it 0.76 each on average. These counts move charge from anions to cations, so they compare only between sites with like neighbours, and to about 0.03 electron. In our tests an imbalance of under 0.2 electron followed the gradient poorly.", "Where the asymmetry is near 1, Vzz's sign and axis say little.", "The remaining notes are on the crystal's structure and ground state.", "The ground state's band edges weren't searched for again with spin–orbit coupling, so its gap with that may be too wide."]}, "run_times": {"this_property": ["r²SCAN+rVV10 single point with electric field gradients (76 atoms, 32 k-points, 800 eV cutoff): 4.8 min on 16 vCPUs (AMD EPYC).", "r²SCAN+rVV10 single point (76 atoms, 32 k-points): 2.3 min on 16 vCPUs (AMD EPYC).", "Together these used 1.9 vCPU-hours."]}}